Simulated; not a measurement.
{"formula": "CuMo3O10·H2O", "space_group": "Pnma", "property": "relaxed structure and formation energy", "method": {"name": "r²SCAN", "program": "dft", "known_error": "On oxides and halides in our tests, it missed measured formation enthalpies by 0.07 eV per atom and volumes by 1% on average. Its competing phases and elements may have used any of our builds. Put on one zero, their energies agreed within 0.13 meV per atom in nine of ten, but about one magnetic run in fifty ended in another state."}, "notes": ["The hull is built from a list of measured and predicted phases of these elements, in the same method. Most of those were relaxed by a learned potential and then loosely by DFT, which in a few left the potential's cell as it was.", "In our tests the cohesive energies of 22 transition metals missed by 0.4 eV per atom on average, and a compound carries its elements' errors in proportion.", "A label such as Mo1 counts that element's sites, in the structure's order.", "The formation energy is relative to fcc Cu, bcc Mo, O₂ molecules and H₂ molecules.", "Our list of phases has no other structure of this formula, so none was compared.", "r²SCAN can choose the wrong magnetic order, or give one to a crystal that really has none."], "caution": "Some of these results are doubtful; see the notes after them.", "structure": {"cell": {"a": 9.06, "b": 7.676, "c": 11.988}, "sites": [["Cu", "4c", 0.0481, 0.25, 0.0784], ["Mo", "4c", 0.1425, 0.25, 0.375], ["Mo", "8d", 0.1409, 0.0031, 0.6019], ["O", "4c", 0.0224, 0.25, 0.9161], ["O", "4c", 0.1023, 0.25, 0.2328], ["O", "4c", 0.13, 0.25, 0.5606], ["O", "4c", 0.3332, 0.25, 0.3898], ["O", "4c", 0.4023, 0.25, 0.098], ["O", "8d", 0.0908, 0.0178, 0.4153], ["O", "8d", 0.1413, 0.0398, 0.7413], ["O", "8d", 0.1763, 0.0397, 0.0656], ["H", "8d", 0.0648, 0.15, 0.8774]], "relaxed_in": "r²SCAN", "before_relaxation": {"source": "a calculated one from the Materials Cloud three-dimensional crystals database, as copied in the data set Massive Atomic Diversity", "space_group": "Pnma", "cell": {"a": 9.058, "b": 7.688, "c": 11.777}, "sites": [["Cu", "4c", 0.0506, 0.25, 0.075], ["Mo", "4c", 0.1445, 0.25, 0.3764], ["Mo", "8d", 0.139, 0.0018, 0.602], ["O", "4c", 0.0247, 0.25, 0.911], ["O", "4c", 0.1033, 0.25, 0.2315], ["O", "4c", 0.1301, 0.25, 0.5621], ["O", "4c", 0.3358, 0.25, 0.3917], ["O", "4c", 0.404, 0.25, 0.0981], ["O", "8d", 0.0923, 0.0169, 0.4162], ["O", "8d", 0.1366, 0.0398, 0.7451], ["O", "8d", 0.1771, 0.041, 0.0667], ["H", "8d", 0.0676, 0.1487, 0.8697]]}}, "values": {"formation_energy_eV_per_atom": -1.706, "energy_above_hull_meV_per_atom": 35, "cohesive_energy_eV_per_atom": 5.04, "band_gap_eV": 1.31, "gap_is_direct": true, "least_direct_gap_eV": 1.31, "density_g_per_cm3": 4.22, "volume_Å3_per_atom": 12.26, "magnetic_order": "antiferromagnetic", "kind_of_order_is_decided_in_this_method": true, "net_moment_μB_per_formula_unit": 0.0, "dimensions_of_bonding": 3, "is_polar": false, "nearest_neighbours_Å": {"O–H": 0.98, "Mo–O": 1.7, "Cu–O": 1.91}, "neighbours": {"Cu": "5 O at 1.91 to 1.99 Å [CuO₅ trigonal bipyramid]", "Mo1": "6 O (4 at 1.74 to 1.91 and 2 at 2.20 to 2.23 Å) [MoO₆ octahedron, uneven bonds, angles 74 to 108°]", "Mo2": "6 O (2 at 1.70 to 1.74 and 4 at 1.96 to 2.28 Å, the nearest two 106° apart) [MoO₆ octahedron, uneven bonds, angles 72 to 106°]", "O1": "2 H at 0.98 Å (104° apart) and 1 Cu at 1.96 Å", "O2, O4 and O8": "1 Mo at 1.74 Å and 1 Cu at 1.91 to 1.99 Å (Mo–O–Cu 133 to 177°)", "O3": "3 Mo (2 at 1.96 and 1 at 2.23 Å, the nearest two 150° apart)", "O5": "3 Mo (2 at 1.98 and 1 at 2.20 Å)", "O6": "3 Mo (1 at 1.91, 1 at 2.12 and 1 at 2.28 Å)", "O7": "1 Mo at 1.70 Å", "H": "1 O at 0.98 Å, facing 1 O at 1.96 Å (O–H···O 151°)"}, "shortest_distances_of_other_pairs_Å": {"Mo–Mo": 3.23, "Cu–Mo": 3.43}, "lowest_mixture_of_other_formulas": [{"formula": "MoO3", "space_group": "P2_1/c", "share_of_atoms": 0.353, "formation_energy_eV_per_atom": -2.069, "structure_is_from": "the Materials Project"}, {"formula": "CuMoO4", "space_group": "P-1", "share_of_atoms": 0.353, "formation_energy_eV_per_atom": -1.65, "structure_is_from": "the Materials Project"}, {"formula": "MoO3·2H2O", "space_group": "P2_1/c", "share_of_atoms": 0.294, "formation_energy_eV_per_atom": -1.457, "structure_is_from": "the Materials Project"}], "energy_above_that_mixture_meV_per_atom": 35}, "notes_on_the_results": {"notes": ["DFT reaches this structure both by itself and after a learned potential has taken the relaxation's first steps. No distortion of lower symmetry was looked for, except any that an order of spins or orbitals brings, so the crystal may be unstable against one.", "The lowest orders that were compared lie within 1 meV per magnetic atom of each other, so in this method the crystal would order only below about 10 K, if at all, unless other pairs of spins couple more strongly.", "Through its 5 O, Cu shares corners with 4 Mo. Through its 6 O, Mo1 shares edges with 4 Mo, and corners with 2 Cu. Through its 6 O, Mo2 shares edges with 3 Mo, and corners with 1 Cu and 2 Mo (Mo–O–Mo 150 to 157°).", "The MoO₃ in the mixture lies 28 meV per atom below a measured form, which is in space group Pnma (COD 9014987).", "The band gap is direct, at the zone-boundary point k = (0.5, 0.5, 0.5). Here k is in the reciprocal axes of the conventional cell.", "Without a U, the gap in r²SCAN of a compound with moments on an open d shell can be several times too narrow."]}, "run_times": {"relaxation_and_ground_state": ["The learned potential PET-MAD, first guess at the structure, which DFT may not use (68 atoms): 28 s on 4 vCPUs (AMD EPYC).", "r²SCAN single point, 16 runs: from 13 s (68 atoms, 18 k-points, light settings) to 87 s (136 atoms, 8 k-points, spin-polarised, light settings) on 16 vCPUs, summing to 14 min.", "r²SCAN relaxation, 2 runs (68 atoms, spin-polarised): 39 s (8 k-points, 7 steps) and 1.8 min (18 k-points, 10 steps) on 16 vCPUs (Intel Xeon).", "r²SCAN single point with band energies, 3 runs (68 atoms, 48 k-points, spin-polarised): from 59 s (bands at 26 k-points) to 2.2 min (bands at 16 k-points) on 16 vCPUs, summing to 4.4 min.", "Together these used 5.5 vCPU-hours."]}}